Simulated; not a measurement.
{"formula": "LaAu10Al2", "space_group": "Fmmm", "property": "optical response and colour of a metal", "method": {"name": "r²SCAN", "program": "dft", "known_error": "In our tests on 21 metals, its reflectance near 633 nm missed the measured one by 4 percentage points in the median, but by 19 to 28 in copper, TiN and AuAl₂, and in an earlier test by 38 in VN."}, "notes": ["The spectrum is that of independent particles, without local fields or spin–orbit coupling. The free electrons' damping isn't calculated, but taken as 0.1 eV. The transitions between bands are smeared by 0.1 eV, and their lifetimes, which would smooth peaks and dips, are left out.", "A reflectance is a flat surface's at normal incidence, and the colour is that of its mirror reflection in daylight. They and ε are means over polarisations. The film is free-standing and has that mean ε, and the sunlight is AM1.5G. The sphere is far smaller than the wavelength, and a value for a range is a mean over photon energy.", "r²SCAN puts the filled d bands of Au too high, so any transitions from them begin too low, in a true metal by some tenths of an eV. r²SCAN misplaces the f levels of La, so the transitions from or to them are unreliable.", "The lowest plasmon is taken as the first energy at which ε₁ rises through zero with an ε₂ under 2, or under 5 if that zero is sharp."], "values": {"unscreened_plasma_energy_of_free_electrons_eV": 4.57, "least_unscreened_plasma_energy_over_polarisations_eV": 3.93, "polarisation_of_plasmon_and_onset": "along a", "lowest_plasmon_eV": null, "interband_onset_eV": null, "reflectance_percent": {"450 nm": 59, "550 nm": 68, "633 nm": 71, "650 nm": 71}, "permittivity_at_633_nm": {"ε1": -15, "ε2": 18}, "interband_ε2": {"0.5 eV": 115, "0.75 eV": 66, "1 eV": 47, "1.25 eV": 39, "1.5 eV": 30, "2 eV": 17, "3 eV": 7.5, "5 eV": 6.0}, "plasmonic_quality_−ε1/ε2_at_633_nm": 0.82, "colour_CIELAB": {"L*": 86, "a*": 0, "b*": 8, "C*": 8}, "sunlight_absorbed_by_an_opaque_piece_percent": 30, "daylight_through_a_10_nm_film_percent": 28, "width_of_hyperbolic_range_eV": 0.0, "absorption_of_a_small_sphere_in_water_um2_per_um3": {"400 to 700 nm": 22, "700 to 1350 nm": 3.5}, "mean_interband_ε2_from_800_to_2500_nm": 54}, "structure": {"cell": {"a": 5.545, "b": 12.485, "c": 14.22}, "sites": [["La", "4a", 0, 0, 0], ["Au", "8e", 0.25, 0.25, 0], ["Au", "16m", 0, 0.1117, 0.378], ["Au", "16m", 0, 0.158, 0.1698], ["Al", "8d", 0.25, 0, 0.25]], "relaxed_in": "r²SCAN", "starting_structure": "a calculated one from the Alexandria database"}, "ground_state": {"method": "r²SCAN", "program": "dft", "energy_above_hull_meV_per_atom": 15, "magnetic_order": "none"}, "notes_on_the_results": {"notes": ["The free electrons' plasma energy is 4.57 eV (4.9 along a, 4.8 along b and 3.9 along c). The plasmon is given for light polarised along a, where the crystal conducts best. That polarisation's ε₁ first rises through zero at 6.62 eV, but with an ε₂ of 3.2 that is too damped to count as a plasmon. With such a loss a zero counts only if its width is under a fifth of its energy, and this one's width is 2.63 eV. That polarisation has no plasmon up to 22 eV.", "For light polarised along a, the ε₂ of the transitions between bands is already over 1 at 0.3 eV, the lowest energy that is looked at, so no onset is given.", "At 633 nm, depending on the polarisation, it reflects 76% along a, 67% along b and 71% along c, a contrast of 9 points.", "The absorption of a small sphere of it in water has no strong, clear peak between 0.5 and 5 eV, but rises to 80 μm² per μm³ by 5 eV. The sphere's plasmon needs ε₁ near −3.5 and a small ε₂.", "From 3.65 eV to 4.20 eV, ε₁ is negative for one polarisation and positive for another, and that is the widest of several such stretches. But to count as hyperbolic it has to be larger in size than ε₂ in both, and no such range is 0.05 eV wide. Within that stretch it comes nearest at 3.84 eV, where ε is −2.7 + 7.8i along a, 0.54 + 7.3i along b and −2.6 + 8.1i along c."]}, "run_times": {"this_property": ["r²SCAN single point with independent-particle optics (13 atoms, 256 k-points, 128-point k-mesh for the optics, 189 bands, k·p interpolation between the k-points): 3.1 min on 4 vCPUs (Intel Xeon)."]}}